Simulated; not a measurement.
{"material": "amorphous SiO₂/largely crystalline HfO₂ with an oxide layer of 75% Tb and 25% Ca", "family": "dipole layers between amorphous silica and largely crystalline hafnia", "design": {"dopant": "Tb", "codopant": "Ca", "share": 25}, "added_cations_1e14_per_cm2": {"Ca": 1.81, "Tb": 5.44}, "method": "Learned potentials made this structure. NEP89 quenched the two films, and PET-MAD relaxed them, and then, with every mass set to 25 u, melted the middle of the stack at 5000 K, held it at 3200 K for 4.5 ps, cooled it to 1400 K in 9 ps and then to 100 K, and relaxed it. r²SCAN in our DFT code at 500 eV (PAW, Γ point, dipole correction) then relaxed it for up to 12 steps, towards 0.12 eV/Å. Atoms tagged 0 stayed where the potentials put them, and those tagged 2 moved as one body. The undoped stacks' and crystalline oxides' values were calculated beforehand in our DFT code, with the same PAW files. A threshold shift is the vacuum step of a blank, which is the same stack with a layer of HfO₂, less this stack's. The learned potential is poor for open 4f shells, so it melted Y in place of Tb, and only the DFT relaxation tells the two apart. There Tb is trivalent, with its 4f electrons held in the core, so their levels are left out of the gap.", "check_against_measurements": "This method missed its check: for six elements, differences between mean shifts were 0.32 V off, where 0.25 was allowed and predicting no change gives 0.44. That supports a large change's direction, and not its size. The other quantities are unchecked. No measured shift was compared for Ca. No measured shift was compared for Tb.", "limits": "There is no silicon channel, gate metal or fixed charge, and the layer was put at the interface by hand. The potentials have no explicit long-range electrostatics. PET-MAD's energies favour large dipoles more than r²SCAN's do, so it probably exaggerates differences between layers. The slab's free faces can set its gap. The melt's height is fixed by an assumed volume for each oxide, which the added thickness mostly repeats.", "note": "This is one small glass. Its step scatters from glass to glass by 0.6 to 1.2 V, depending on the layer, so only the mean of many is a prediction. A state's shares are as our DFT code divides it among the atoms, and another division would give other shares.", "caution": "Some of these results are doubtful; see the notes after them.", "zero_of_the_shifts": "The blank only adds HfO₂ to HfO₂, which should shift nothing, yet its vacuum step lies 0.26 ± 0.05 V from that of the stack with no layer, for an unknown cause. So the zero of these shifts is unsure by about that much, and those from the blank were mostly more negative than the measured ones.", "threshold_shift_of_all_cells_V": {"mean": -0.544, "standard_error": 0.074, "cells": 127, "mean_from_the_stack_with_no_layer": -0.282}, "r2SCAN": {"vacuum_step_hafnia_less_silica_eV": -1.028, "slab_gap_eV": 3.802, "highest_filled_state_shares": {"O": 0.95, "Si": 0.04, "Hf": 0.0, "Tb": 0.01, "Ca": 0.0}, "lowest_empty_state_shares": {"O": 0.39, "Si": 0.0, "Hf": 0.61, "Tb": 0.0, "Ca": 0.0}, "threshold_shift_V": -0.617, "largest_force_left_eV_per_angstrom": 1.032, "dopants": {"Ca": {"effective_coordination_number": 5.05, "oxygen_bond_angstrom": 2.359, "share_of_its_oxygens_on_Si": 0.7, "share_of_its_oxygens_on_Hf": 0.6}, "Tb": {"effective_coordination_number": 5.76, "oxygen_bond_angstrom": 2.296, "share_of_its_oxygens_on_Si": 0.47, "share_of_its_oxygens_on_Hf": 0.67}}, "Si_O_Si_bridges": 39, "oxygens_on_one_Si": 17, "O_O_bonds": 0}, "structure_from_the_learned_potentials": {"cell_angstrom": [10.5, 10.5, 29.0], "elements": "O Si Si O O Si Si O O Si O O Si O O O O O Si O O O O O O O O O Si O O Si O O O Si Si O O O Si O O O Si O O Si O O Si Si Si O Si O O O O Si O O Si Si Si O Si Si O O O O O O Hf O Hf Hf O O O O Hf Hf O Hf O O O O O O Hf Hf O O Hf Hf O O Hf O O Hf Hf O O O O Hf Hf O O Hf O O Hf O O O O O Hf O O Hf O Hf O Hf O O O O Hf O O O Hf O O O O Hf Tb O O O Tb O O O Tb Ca Tb O O Tb O O Ca O Tb", "tags": "0111010000010110100011110101010100000000111101111010001110010101110110011122112221212211122212112211221222211112112111221212121112222212112211211111111111111111111", "positions_angstrom": [[0.079, 10.281, 7.755], [9.598, 0.961, 13.322], [7.992, 4.552, 10.997], [6.321, 9.806, 11.306], [1.404, 2.57, 7.551], [7.509, 2.369, 8.879], [5.028, 10.358, 7.12], [2.867, 2.865, 5.441], [10.083, 4.404, 7.775], [9.795, 4.608, 6.164], [2.537, 8.238, 8.524], [6.737, 4.988, 15.953], [1.362, 2.436, 5.93], [7.664, 8.181, 12.861], [4.412, 0.973, 11.049], [9.0, 10.304, 5.596], [6.092, 7.133, 10.248], [5.268, 10.115, 8.699], [1.043, 3.939, 8.351], [8.203, 4.44, 5.812], [8.173, 9.592, 9.307], [8.244, 3.45, 9.78], [1.965, 1.382, 10.76], [0.049, 9.192, 9.886], [4.459, 1.349, 6.816], [0.732, 3.974, 13.162], [0.972, 0.906, 5.54], [4.404, 6.182, 12.17], [0.024, 10.211, 6.118], [3.286, 3.454, 11.954], [4.045, 9.175, 6.586], [5.153, 5.212, 15.924], [6.815, 3.069, 7.595], [0.403, 8.743, 5.596], [2.076, 5.134, 7.956], [9.358, 0.05, 8.808], [3.682, 5.298, 8.178], [0.218, 3.483, 5.403], [10.279, 6.094, 5.714], [7.656, 1.917, 5.477], [5.289, 5.896, 10.798], [3.339, 8.183, 13.604], [6.357, 4.686, 11.15], [2.957, 1.511, 13.322], [0.621, 7.326, 6.337], [4.086, 5.345, 9.763], [9.39, 2.296, 14.27], [5.614, 0.271, 10.183], [4.972, 6.444, 14.812], [2.228, 7.192, 6.126], [9.672, 3.781, 13.626], [4.264, 2.882, 6.287], [7.805, 0.562, 6.341], [8.265, 0.832, 7.886], [0.474, 1.97, 10.591], [6.569, 1.536, 9.828], [8.752, 5.892, 10.666], [6.435, 10.212, 6.337], [4.238, 3.925, 7.545], [3.837, 6.69, 13.616], [4.31, 6.599, 7.425], [1.234, 6.91, 10.373], [3.308, 7.849, 7.135], [3.207, 1.858, 11.703], [1.007, 8.022, 9.26], [9.876, 1.399, 9.567], [7.058, 3.302, 6.024], [6.99, 9.677, 12.83], [2.576, 5.664, 13.93], [5.545, 3.432, 5.408], [0.199, 7.421, 7.921], [0.848, 3.522, 9.952], [9.946, 8.958, 17.842], [5.927, 9.835, 14.032], [4.143, 3.769, 22.071], [0.261, 3.772, 23.546], [5.588, 8.829, 19.452], [2.87, 7.386, 18.02], [5.559, 5.524, 21.588], [3.029, 5.519, 21.783], [2.703, 0.268, 23.594], [6.963, 1.319, 18.025], [6.807, 2.018, 23.172], [0.351, 5.485, 19.372], [8.28, 5.52, 21.784], [6.808, 9.018, 23.172], [4.541, 5.64, 17.474], [1.742, 7.83, 16.415], [1.84, 1.556, 18.338], [7.952, 7.268, 23.595], [5.512, 3.772, 23.544], [5.556, 2.022, 21.586], [2.604, 3.563, 14.097], [1.558, 9.017, 23.173], [8.576, 3.996, 12.427], [9.53, 5.78, 17.721], [1.558, 5.518, 23.174], [4.144, 7.269, 22.073], [8.735, 10.351, 16.156], [9.352, 4.898, 14.785], [1.558, 2.018, 23.172], [0.262, 0.272, 23.545], [4.311, 2.07, 17.876], [9.395, 3.769, 22.072], [9.394, 7.271, 22.072], [0.261, 7.274, 23.548], [0.307, 2.023, 21.588], [1.785, 5.622, 17.696], [9.887, 0.256, 19.872], [8.376, 7.46, 18.099], [5.508, 5.401, 19.423], [3.03, 9.018, 21.784], [1.558, 3.876, 19.472], [5.599, 2.15, 19.309], [7.953, 0.268, 23.594], [9.593, 3.872, 19.982], [8.722, 0.398, 18.061], [4.332, 3.799, 19.946], [2.702, 7.266, 23.596], [3.029, 2.021, 21.782], [4.302, 7.216, 19.872], [8.279, 9.02, 21.784], [0.139, 9.337, 15.755], [2.704, 3.768, 23.597], [9.565, 7.339, 19.925], [9.393, 0.27, 22.07], [4.716, 0.201, 19.802], [3.234, 0.259, 17.607], [2.254, 9.316, 18.716], [4.143, 0.27, 22.071], [5.511, 0.273, 23.544], [0.309, 5.524, 21.589], [8.28, 2.02, 21.782], [5.511, 7.272, 23.547], [0.519, 8.88, 19.569], [0.308, 9.022, 21.588], [8.157, 0.317, 12.919], [4.58, 8.793, 17.712], [6.808, 5.518, 23.173], [5.558, 9.022, 21.589], [9.651, 2.143, 17.903], [7.362, 9.338, 18.607], [7.954, 3.768, 23.596], [0.365, 2.265, 19.489], [8.098, 7.915, 10.561], [7.372, 7.756, 16.378], [1.566, 3.667, 15.761], [1.938, 10.4, 16.049], [3.45, 10.149, 14.36], [0.042, 10.352, 14.014], [4.539, 0.279, 16.053], [6.815, 6.949, 19.238], [7.92, 6.658, 14.614], [8.228, 3.789, 17.224], [6.435, 9.804, 16.213], [9.897, 7.591, 15.116], [6.697, 3.908, 18.926], [0.769, 5.906, 15.717], [4.196, 3.978, 15.438], [10.267, 1.691, 12.013], [1.943, 5.26, 11.384], [1.58, 7.141, 19.626], [2.779, 3.609, 17.628]]}, "structure_after_r2SCAN": {"cell_angstrom": [10.5, 10.5, 29.0], "elements": "O Si Si O O Si Si O O Si O O Si O O O O O Si O O O O O O O O O Si O O Si O O O Si Si O O O Si O O O Si O O Si O O Si Si Si O Si O O O O Si O O Si Si Si O Si Si O O O O O O Hf O Hf Hf O O O O Hf Hf O Hf O O O O O O Hf Hf O O Hf Hf O O Hf O O Hf Hf O O O O Hf Hf O O Hf O O Hf O O O O O Hf O O Hf O Hf O Hf O O O O Hf O O O Hf O O O O Hf Tb O O O Tb O O O Tb Ca Tb O O Tb O O Ca O Tb", "tags": "0111010000010110100011110101010100000000111101111010001110010101110110011122112221212211122212112211221222211112112111221212121112222212112211211111111111111111111", "positions_angstrom": [[0.079, 10.281, 7.755], [9.847, 0.694, 13.106], [7.944, 4.272, 11.278], [6.367, 9.738, 11.124], [1.404, 2.57, 7.551], [7.572, 2.444, 8.89], [5.028, 10.358, 7.12], [2.867, 2.865, 5.441], [10.083, 4.404, 7.775], [9.795, 4.608, 6.164], [2.537, 8.238, 8.524], [6.954, 4.86, 15.27], [1.362, 2.436, 5.93], [8.15, 8.154, 12.318], [4.484, 0.901, 10.973], [9.0, 10.304, 5.596], [6.71, 6.682, 9.963], [5.268, 10.115, 8.699], [1.043, 3.939, 8.351], [8.203, 4.44, 5.812], [8.301, 9.49, 9.353], [8.25, 3.611, 9.755], [2.079, 1.357, 10.331], [0.2, 9.255, 9.903], [4.459, 1.349, 6.816], [0.829, 3.842, 12.884], [0.972, 0.906, 5.54], [4.747, 6.421, 11.951], [0.024, 10.211, 6.118], [3.318, 3.434, 11.567], [4.045, 9.175, 6.586], [5.392, 5.104, 15.426], [6.815, 3.069, 7.595], [0.403, 8.743, 5.596], [2.076, 5.134, 7.956], [9.358, 0.05, 8.808], [3.682, 5.298, 8.178], [0.218, 3.483, 5.403], [10.279, 6.094, 5.714], [7.656, 1.917, 5.477], [5.552, 5.805, 10.658], [3.239, 8.097, 13.287], [6.311, 4.431, 11.286], [2.964, 1.47, 12.972], [0.621, 7.326, 6.337], [4.196, 5.394, 9.719], [9.782, 1.943, 14.187], [5.714, 0.268, 10.112], [4.951, 6.461, 14.596], [2.228, 7.192, 6.126], [9.846, 3.408, 13.436], [4.264, 2.882, 6.287], [7.805, 0.562, 6.341], [8.265, 0.832, 7.886], [0.564, 1.92, 10.43], [6.653, 1.566, 9.821], [8.705, 5.654, 11.695], [6.435, 10.212, 6.337], [4.238, 3.925, 7.545], [3.93, 6.679, 13.329], [4.31, 6.599, 7.425], [0.792, 6.838, 10.277], [3.308, 7.849, 7.135], [3.234, 1.843, 11.378], [1.028, 8.048, 9.234], [9.831, 1.459, 9.494], [7.058, 3.302, 6.024], [7.294, 9.518, 12.434], [2.745, 5.526, 13.486], [5.545, 3.432, 5.408], [0.199, 7.421, 7.921], [0.828, 3.53, 9.923], [10.313, 8.709, 17.266], [6.222, 9.409, 13.634], [4.512, 3.534, 21.49], [0.63, 3.537, 22.965], [5.969, 8.592, 18.893], [3.232, 7.15, 17.517], [5.927, 5.289, 21.007], [3.398, 5.284, 21.202], [3.072, 0.033, 23.013], [7.312, 1.027, 17.414], [7.176, 1.783, 22.591], [0.714, 5.258, 18.838], [8.649, 5.284, 21.202], [7.176, 8.782, 22.591], [4.878, 5.412, 17.017], [2.036, 7.563, 15.96], [2.204, 1.344, 17.788], [8.321, 7.032, 23.014], [5.881, 3.537, 22.962], [5.925, 1.787, 21.005], [2.809, 3.423, 13.75], [1.927, 8.782, 22.592], [8.551, 3.249, 12.404], [9.909, 5.546, 17.175], [1.926, 5.283, 22.593], [4.513, 7.034, 21.492], [9.113, 10.067, 15.589], [9.521, 4.562, 14.537], [1.926, 1.783, 22.59], [0.631, 0.037, 22.964], [4.698, 1.82, 17.314], [9.764, 3.534, 21.49], [9.763, 7.036, 21.491], [0.63, 7.038, 22.967], [0.676, 1.788, 21.007], [2.164, 5.395, 17.247], [10.252, 0.024, 19.288], [8.731, 7.227, 17.494], [5.908, 5.154, 18.864], [3.399, 8.783, 21.202], [1.898, 3.632, 18.995], [5.983, 1.898, 18.717], [8.322, 0.033, 23.013], [9.938, 3.646, 19.412], [9.097, 0.162, 17.457], [4.71, 3.553, 19.367], [3.071, 7.031, 23.015], [3.398, 1.786, 21.201], [4.68, 6.989, 19.315], [8.648, 8.784, 21.202], [0.554, 9.004, 15.211], [3.072, 3.533, 23.016], [9.929, 7.111, 19.353], [9.762, 0.035, 21.489], [5.11, -0.036, 19.252], [3.57, 0.03, 17.021], [2.623, 9.094, 18.167], [4.512, 0.035, 21.49], [5.88, 0.038, 22.963], [0.678, 5.288, 21.008], [8.649, 1.785, 21.201], [5.88, 7.037, 22.966], [0.876, 8.65, 18.996], [0.677, 8.787, 21.006], [8.335, 0.259, 12.654], [4.964, 8.581, 17.16], [7.177, 5.283, 22.592], [5.927, 8.787, 21.008], [9.974, 1.928, 17.331], [7.747, 9.086, 18.047], [8.322, 3.533, 23.015], [0.692, 2.03, 18.906], [8.864, 7.558, 10.286], [7.773, 7.479, 15.785], [1.829, 3.43, 15.413], [2.323, 10.143, 15.462], [3.886, 10.078, 13.732], [0.314, 9.991, 13.495], [4.894, 0.114, 15.504], [7.189, 6.708, 18.659], [8.33, 6.431, 13.886], [8.53, 3.551, 16.506], [6.767, 9.536, 15.752], [10.268, 7.29, 14.517], [7.05, 3.666, 18.281], [0.992, 5.624, 15.339], [4.436, 3.864, 14.939], [10.543, 1.53, 11.875], [1.835, 5.254, 11.299], [1.946, 6.931, 19.12], [3.188, 3.398, 17.219]]}, "notes_on_the_results": {"known_limit": "Where our DFT code holds a lanthanide's 4f shell in the core, it uses pslibrary's PAW files with an added f projector. That projector was set by agreement with VASP, so a repeat in VASP isn't wholly independent. "}, "run_times": ["melt and quench of 2 cells with the learned potential PET-MAD, 64 runs (163 atoms): 2,043 to 5,479 s each on 4 vCPUs (AMD EPYC, Intel Xeon).", "r²SCAN relaxation in our DFT code, 127 runs (163 atoms): 131 to 1,026 s each on 16 vCPUs (AMD EPYC, Intel Xeon).", "HSE06 single point in our DFT code, 4 runs (163 atoms): 568 to 912 s each on 16 vCPUs (AMD EPYC, Intel Xeon)."]}